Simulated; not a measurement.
{"formula": "FeNi3", "space_group": "Pm-3m", "property": "magnetocrystalline anisotropy and orbital moments", "method": {"name": "r²SCAN with spin–orbit coupling, by second variation with a local stand-in for r²SCAN's exchange–correlation kernel in the spins' response", "program": "dft", "known_error": "We haven't tested its orbital moments against measurements."}, "notes": ["Orbital moments are means over a site's atoms, within atomic spheres, in second variation, and positive where parallel to the atom's spin.", "The finest k-mesh has 864 points, with 38 empty bands and a smearing of 0.1 eV.", "The remaining notes are on the crystal's structure and ground state.", "r²SCAN can give a metal moments that are too large, or that the real one lacks, and can choose the wrong order."], "structure": {"cell": {"a": 3.514}, "sites": [["Fe", "1a", 0, 0, 0], ["Ni", "3c", 0, 0.5, 0.5]], "relaxed_in": "r²SCAN", "starting_structure": "a measured one from the Crystallography Open Database"}, "values": {"anisotropy_constant_MJ_per_m3": null, "spin_magnetisation_T": 1.43, "orbital_moments_μB": {"spins along a": {"Fe": 0.045, "Ni": 0.041}}}, "measured": ["Measured: saturation magnetisation 1.265 T (300 K).", "Measured: saturation magnetisation 1.21 T (aged for maximum atomic ordering, approximate value)."], "ground_state": {"method": "r²SCAN", "program": "dft", "energy_above_hull_meV_per_atom": 0, "magnetic_order": "ferromagnetic"}, "notes_on_the_results": {"notes": ["Spin–orbit coupling is added to the collinear state by second variation. In r²SCAN the spin moments within atomic spheres are Fe 3.19, Ni 0.81 μB.", "The crystal and its order are cubic, so to second order in the coupling no direction is favoured. The fourth-order constant that is left isn't calculated. In a metal it is usually some hundredths of a MJ/m³, but can be much more where an atom has a large orbital moment."]}, "run_times": {"this_property": ["r²SCAN single point with force-theorem magnetic anisotropy (4 atoms, 864 k-points, spin-polarised): 22 s on 4 vCPUs (Intel Xeon)."]}}